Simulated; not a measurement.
{"material": "amorphous Si₀.₈Al₀.₂O₁.₉ on monolayer MoSe₂", "family": "amorphous insulators on monolayer channels", "design": {"channel": "MoSe2", "host": "Si", "guest": "Al", "share": 0.2, "nitrogen": 0}, "what": "one cell of amorphous Si₀.₈Al₀.₂O₁.₉", "formula": "Al8O76Si32", "method": "Quenched from the melt with the learned potential PET-MAD, which also gave the vibrations, and relaxed with its cell in r²SCAN (our DFT code). The gap with vibrations is from one snapshot, so its difference from the gap at rest is noisy. A gap is at Γ. It passes over one filled level for every 20 anions, and up to as many empty ones that are spread over fewer than ten atoms. The optical permittivity is from r²SCAN in VASP.", "check_against_measurements": {"summary": "This method failed its check, against 20 barriers for holes by photoemission on MoS₂ and WS₂ of one or more layers. A change of insulator was 1.31 eV off (root mean square), where 0.5 was allowed and predicting no change gives 1.28. The values were 1.0 eV off, and the worst, one each of TiO₂ and ZnO, 2.5 eV. Three changes of channel on silica were 0.95 eV off, against 0.57. Six conduction edges by internal photoemission were from 0.4 eV too low to 1.4 eV too high. These figures are from before hydrogen was tethered to the anions in the melt. The channel's gap, which the barrier for electrons subtracts, is unchecked, as are the density, the permittivity and the bonds.", "properties": {}}, "caveats": ["By our own rule, a cell is partly crystallised if its cations' strongest Bragg peak is over half a perfect crystal's. Glassy ones have 0.15 to 0.4 of it, and some lie between.", "The hybrid's gaps of these glasses can miss those of real films by about 2 eV either way. Silica's is 9.9 eV against a measured 8.9 (Afanas'ev and Stesmans, 2000)."], "quench_ps": 13.8, "partly_crystallised": false, "density_g_cm3": 2.505, "optical_permittivity_zz": 2.323, "gap_ev": {"r2scan": 5.561, "hse06": 6.7, "dielectric_dependent_pbe0": 9.377, "dielectric_dependent_pbe0_with_vibrations": 8.95}, "cations": {"Al": {"anions_around": 4.25, "median_bond_angstrom": 1.767}, "Si": {"anions_around": 4.0, "median_bond_angstrom": 1.616}}, "largest_force_left_ev_angstrom": 0.037, "structure_from_learned_potential": {"lattice_angstrom": [[11.584, 0.0, 0.0], [0.0, 11.584, 0.0], [0.0, 0.0, 11.584]], "sites_fractional": [["Al", 0.6967, 0.4249, 0.9549], ["O", 0.5029, 0.1904, 0.0177], ["O", 0.7879, 0.5854, 0.2463], ["O", 0.4422, 0.4398, 0.6329], ["O", 0.7835, 0.4904, 0.8156], ["O", 0.1552, 0.9279, 0.853], ["Si", 0.8668, 0.9883, 0.1577], ["Al", 0.4746, 0.3179, 0.105], ["O", 0.2502, 0.5585, 0.6446], ["Si", 0.6511, 0.0431, 0.3202], ["O", 0.1933, 0.5208, 0.9763], ["O", 0.9118, 0.2833, 0.3077], ["Si", 0.5946, 0.177, 0.9066], ["Si", 0.1686, 0.8146, 0.9339], ["O", 0.2551, 0.1598, 0.3589], ["O", 0.4634, 0.3787, 0.2573], ["O", 0.6615, 0.2952, 0.885], ["Si", 0.1018, 0.8726, 0.1937], ["O", 0.9537, 0.1178, 0.5858], ["O", 0.6416, 0.5472, 0.6365], ["Si", 0.4497, 0.524, 0.2814], ["Al", 0.9183, 0.4496, 0.741], ["O", 0.8564, 0.4773, 0.4304], ["O", 0.2877, 0.7888, 0.6451], ["Al", 0.5794, 0.6177, 0.5156], ["Si", 0.0821, 0.5681, 0.907], ["O", 0.977, 0.5449, 0.9966], ["O", 0.7563, 0.9992, 0.2396], ["O", 0.8763, 0.5817, 0.649], ["O", 0.1071, 0.2068, 0.2016], ["O", 0.6925, 0.9087, 0.6281], ["O", 0.9748, 0.3055, 0.9937], ["O", 0.9114, 0.1186, 0.1253], ["O", 0.118, 0.3458, 0.3766], ["Si", 0.4439, 0.1058, 0.6875], ["Si", 0.3597, 0.5093, 0.7181], ["O", 0.3185, 0.5726, 0.2597], ["O", 0.2422, 0.6765, 0.4468], ["O", 0.3154, 0.3495, 0.4724], ["Si", 0.0416, 0.313, 0.2651], ["Si", 0.3187, 0.4634, 0.9642], ["O", 0.921, 0.6814, 0.4362], ["Si", 0.215, 0.1193, 0.2299], ["O", 0.4991, 0.7372, 0.5764], ["O", 0.4215, 0.627, 0.7605], ["O", 0.0241, 0.4221, 0.1798], ["Si", 0.4328, 0.8346, 0.941], ["Al", 0.4258, 0.8933, 0.3688], ["O", 0.7278, 0.7197, 0.7584], ["O", 0.3233, 0.1309, 0.1464], ["Al", 0.3795, 0.0939, 0.0125], ["Si", 0.7979, 0.0084, 0.9191], ["Si", 0.2111, 0.264, 0.4416], ["Si", 0.4353, 0.7498, 0.6977], ["O", 0.2884, 0.1163, 0.8972], ["Si", 0.532, 0.6167, 0.0406], ["O", 0.5968, 0.1649, 0.2789], ["O", 0.7012, 0.3758, 0.3089], ["Si", 0.1629, 0.0684, 0.872], ["Si", 0.7423, 0.587, 0.7182], ["Si", 0.0875, 0.1065, 0.6227], ["O", 0.4158, 0.5577, 0.9956], ["Si", 0.7811, 0.8402, 0.7089], ["O", 0.1052, 0.1258, 0.7586], ["O", 0.6474, 0.5689, 0.9825], ["O", 0.9667, 0.9063, 0.2152], ["O", 0.4955, 0.5483, 0.4085], ["O", 0.899, 0.3136, 0.6897], ["O", 0.3033, 0.7792, 0.9421], ["O", 0.1419, 0.9781, 0.5897], ["O", 0.744, 0.1317, 0.6591], ["O", 0.539, 0.2979, 0.4837], ["O", 0.1176, 0.8474, 0.0584], ["O", 0.1558, 0.2067, 0.5548], ["O", 0.3732, 0.783, 0.2905], ["O", 0.608, 0.3856, 0.0892], ["Si", 0.82, 0.3513, 0.3874], ["O", 0.5091, 0.1361, 0.8043], ["O", 0.5187, 0.7526, 0.0154], ["Si", 0.8503, 0.2111, 0.6111], ["Si", 0.9414, 0.6911, 0.5734], ["O", 0.3432, 0.0069, 0.6927], ["O", 0.8085, 0.4271, 0.0722], ["O", 0.5345, 0.0579, 0.5934], ["O", 0.5497, 0.9491, 0.3235], ["O", 0.8922, 0.8066, 0.6312], ["O", 0.5431, 0.58, 0.1837], ["O", 0.7028, 0.6605, 0.4447], ["O", 0.8825, 0.1187, 0.9018], ["O", 0.1762, 0.984, 0.2362], ["O", 0.6709, 0.0629, 0.9311], ["O", 0.47, 0.8364, 0.8003], ["O", 0.3428, 0.3568, 0.0465], ["O", 0.0876, 0.1026, 0.985], ["Si", 0.2739, 0.9345, 0.5971], ["Si", 0.8122, 0.6049, 0.3817], ["O", 0.1501, 0.755, 0.2576], ["O", 0.7071, 0.0509, 0.4489], ["O", 0.3351, 0.9349, 0.4755], ["O", 0.8296, 0.9342, 0.0337], ["Si", 0.9655, 0.1657, 0.0041], ["O", 0.4359, 0.958, 0.9973], ["Si", 0.6714, 0.0388, 0.582], ["Si", 0.4258, 0.3258, 0.555], ["Si", 0.211, 0.6734, 0.5799], ["Al", 0.5713, 0.2971, 0.3406], ["O", 0.0483, 0.4962, 0.7934], ["O", 0.7964, 0.2689, 0.495], ["O", 0.8171, 0.921, 0.8139], ["O", 0.3293, 0.4309, 0.8271], ["Al", 0.7016, 0.4779, 0.1796], ["O", 0.0988, 0.705, 0.8804], ["O", 0.0771, 0.6915, 0.602], ["Si", 0.2674, 0.6965, 0.3096], ["Si", 0.9487, 0.4262, 0.0625], ["O", 0.3862, 0.2211, 0.6379]]}, "structure_after_r2scan": {"lattice_angstrom": [[11.813, 0.179, -0.015], [0.179, 11.313, 0.105], [-0.015, 0.105, 11.565]], "sites_fractional": [["Al", 0.6911, 0.4181, 0.9495], ["O", 0.5042, 0.1822, 0.0207], ["O", 0.7793, 0.5855, 0.2477], ["O", 0.4391, 0.4493, 0.6186], ["O", 0.7846, 0.4818, 0.8139], ["O", 0.1525, 0.9343, 0.8503], ["Si", 0.8702, 0.9784, 0.1662], ["Al", 0.4846, 0.3131, 0.1056], ["O", 0.2456, 0.5634, 0.6627], ["Si", 0.6599, 0.0223, 0.3359], ["O", 0.1894, 0.5029, 0.9669], ["O", 0.9181, 0.2812, 0.3178], ["Si", 0.5898, 0.1683, 0.9064], ["Si", 0.1729, 0.815, 0.9277], ["O", 0.2467, 0.1633, 0.3591], ["O", 0.4743, 0.3733, 0.2556], ["O", 0.6555, 0.2871, 0.8824], ["Si", 0.1107, 0.8701, 0.1918], ["O", 0.9533, 0.1159, 0.5822], ["O", 0.6409, 0.5592, 0.6388], ["Si", 0.4596, 0.5217, 0.2766], ["Al", 0.9185, 0.4456, 0.7405], ["O", 0.8467, 0.4763, 0.4339], ["O", 0.2857, 0.7938, 0.641], ["Al", 0.5837, 0.6202, 0.5099], ["Si", 0.0822, 0.565, 0.9006], ["O", 0.9769, 0.5518, 0.9894], ["O", 0.767, 0.9819, 0.2559], ["O", 0.8742, 0.5803, 0.6474], ["O", 0.1059, 0.2174, 0.1972], ["O", 0.686, 0.9074, 0.6504], ["O", 0.9625, 0.3087, 0.9991], ["O", 0.9118, 0.1128, 0.1348], ["O", 0.1175, 0.3619, 0.3698], ["Si", 0.4407, 0.11, 0.6878], ["Si", 0.366, 0.5134, 0.716], ["O", 0.329, 0.5695, 0.2617], ["O", 0.246, 0.6644, 0.4538], ["O", 0.3135, 0.355, 0.4635], ["Si", 0.0383, 0.3216, 0.265], ["Si", 0.3207, 0.463, 0.9645], ["O", 0.917, 0.6807, 0.4335], ["Si", 0.2121, 0.1236, 0.229], ["O", 0.4919, 0.7544, 0.5539], ["O", 0.432, 0.6327, 0.743], ["O", 0.0047, 0.4332, 0.1813], ["Si", 0.4302, 0.8392, 0.9254], ["Al", 0.4544, 0.8608, 0.4159], ["O", 0.7382, 0.7171, 0.7725], ["O", 0.3185, 0.1317, 0.146], ["Al", 0.3719, 0.1018, 0.0099], ["Si", 0.7976, 0.0042, 0.9249], ["Si", 0.2073, 0.274, 0.4375], ["Si", 0.4316, 0.7603, 0.6832], ["O", 0.2759, 0.1301, 0.8991], ["Si", 0.521, 0.6146, 0.0278], ["O", 0.6021, 0.1461, 0.288], ["O", 0.704, 0.3667, 0.3064], ["Si", 0.1563, 0.0773, 0.8712], ["Si", 0.7433, 0.5866, 0.7207], ["Si", 0.085, 0.1166, 0.6193], ["O", 0.395, 0.5714, 0.0066], ["Si", 0.7863, 0.8393, 0.7195], ["O", 0.0997, 0.1363, 0.7555], ["O", 0.6157, 0.5545, 0.949], ["O", 0.9751, 0.8923, 0.2123], ["O", 0.5117, 0.5467, 0.4007], ["O", 0.8988, 0.3097, 0.6874], ["O", 0.3063, 0.7801, 0.9209], ["O", 0.1446, 0.9882, 0.5834], ["O", 0.746, 0.1298, 0.6679], ["O", 0.5358, 0.2954, 0.4811], ["O", 0.1324, 0.8423, 0.0573], ["O", 0.1481, 0.2224, 0.5525], ["O", 0.3892, 0.7742, 0.3176], ["O", 0.6162, 0.3763, 0.0891], ["Si", 0.819, 0.3476, 0.3894], ["O", 0.499, 0.1363, 0.8082], ["O", 0.5169, 0.7545, 0.0012], ["Si", 0.8479, 0.2069, 0.6127], ["Si", 0.9383, 0.6914, 0.5706], ["O", 0.3393, 0.015, 0.6922], ["O", 0.8009, 0.4463, 0.0634], ["O", 0.5362, 0.0632, 0.5987], ["O", 0.5686, 0.9224, 0.3543], ["O", 0.8865, 0.8084, 0.6288], ["O", 0.547, 0.5758, 0.1716], ["O", 0.7027, 0.672, 0.4449], ["O", 0.8711, 0.1223, 0.9136], ["O", 0.1696, 0.989, 0.233], ["O", 0.667, 0.0489, 0.9236], ["O", 0.4704, 0.8443, 0.785], ["O", 0.3547, 0.3547, 0.0472], ["O", 0.0787, 0.1042, 0.9839], ["Si", 0.2748, 0.9458, 0.5927], ["Si", 0.8077, 0.6085, 0.3813], ["O", 0.168, 0.7559, 0.2614], ["O", 0.7155, 0.0428, 0.4633], ["O", 0.3454, 0.9426, 0.4782], ["O", 0.8265, 0.9301, 0.0428], ["Si", 0.9581, 0.1653, 0.0117], ["O", 0.4259, 0.9626, 0.9842], ["Si", 0.6713, 0.0385, 0.5937], ["Si", 0.4225, 0.3302, 0.5464], ["Si", 0.2062, 0.6743, 0.5838], ["Al", 0.5791, 0.2847, 0.3419], ["O", 0.0453, 0.4938, 0.7887], ["O", 0.7891, 0.2648, 0.4968], ["O", 0.8325, 0.918, 0.8211], ["O", 0.3522, 0.4345, 0.8299], ["Al", 0.6994, 0.4752, 0.1805], ["O", 0.1052, 0.7043, 0.8756], ["O", 0.0731, 0.6943, 0.5964], ["Si", 0.281, 0.6944, 0.3193], ["Si", 0.9386, 0.4364, 0.0594], ["O", 0.3832, 0.2297, 0.6366]]}, "run_times": ["r²SCAN and HSE06 on the channel in our DFT code, 2 runs (3 to 12 atoms): 10 to 58 s each on 16 vCPUs (AMD EPYC).", "melt, quench and vibrations of the glass with PET-MAD, 6 runs (116 atoms): 2,184 to 2,346 s each on 4 vCPUs (AMD EPYC).", "r²SCAN relaxation of the glass in our DFT code, 6 runs (116 atoms): 107 to 225 s each on 16 vCPUs (AMD EPYC, Intel Xeon).", "levels of the glass in our DFT code, once with HSE06 and twice with dielectric-dependent PBE0, 6 runs (116 atoms): 189 to 423 s each on 16 vCPUs (AMD EPYC).", "melt and quench of the film with PET-MAD, 16 runs (157 atoms): 2,177 to 3,056 s each on 4 vCPUs (AMD EPYC).", "relaxation of the sheet on the film with PET-MAD and D3, 16 runs (193 atoms): 630 to 1,792 s each on 4 vCPUs (AMD EPYC).", "r²SCAN+rVV10 relaxation of the stack in our DFT code, 16 runs (193 atoms): 75 to 249 s each on 16 vCPUs (AMD EPYC, Intel Xeon)."]}